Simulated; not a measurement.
{"formula": "LiBr·H2O", "space_group": "Cmcm", "property": "lattice thermal conductivity", "of": {"temperature_K": 300}, "method": {"name": "the phonons' Boltzmann equation with three-phonon, four-phonon and isotope scattering, and wave-like tunnelling between branches, on forces from r²SCAN", "program": "The DFT code, phono3py 4.13 and FourPhonon 1.3, with our own scripts for the force constants", "known_error": "In our tests near 300 K, some in PBEsol, crystals that were too anharmonic for this method or had imaginary modes came out at 0.3 to 4 times the measured value."}, "notes": ["Wavevectors q are in the reciprocal axes of the conventional cell.", "The remaining notes are on the crystal's structure and ground state.", "The gap in r²SCAN is typically 20 to 30% too narrow, by our tests."], "caution": "Some of these results are doubtful; see the notes after them.", "structure": {"cell": {"a": 8.062, "b": 7.97, "c": 7.898}, "sites": [["Li", "4a", 0, 0, 0], ["Li", "4c", 0, 0.3068, 0.25], ["O", "8f", 0, 0.2573, -0.0013], ["H", "16h", 0.0946, 0.3056, 0.5614], ["Br", "8g", 0.2432, 0.0258, 0.25]], "relaxed_in": "r²SCAN", "starting_structure": "a measured one from the Crystallography Open Database"}, "values": {"conductivity_W_per_m_K": null}, "ground_state": {"method": "r²SCAN", "program": "dft", "energy_above_hull_meV_per_atom": 0, "magnetic_order": "none"}, "notes_on_the_results": {"notes": ["The conductivity isn't settled, since at 300 K the calculated widths of its phonons are on average 30.1% of their frequencies, counting none as over 100%, and we trust this perturbation theory only up to 8%. Without four-phonon scattering, whose calculated rates are unsure once they are so high, the mean width would be 8.1%. The fitted force constants give no imaginary phonon.", "The solution itself came to 1.38 W/(m K), as a mean over directions. That and the figures below may be far off, and count as no values. In our tests, crystals that were too anharmonic mostly came out at 0.4 to 0.9 times their measured conductivities, but CuI at 4 times. The force constants were fitted to the forces in 70 randomly displaced supercells, with Born charges found by perturbation theory with r²SCAN.", "By direction, the solution came to 1.61 W/(m K) along a, 1.15 along b and 1.37 along c.", "The heat capacity is 2.16 MJ/(m³ K). In displacements as large as classical thermal motion's, the cubic forces are 23% of the harmonic ones. The strongest bonds set that figure, which says little of a loosely held atom. Over all the modes, most of which carry little heat, the phonons' widths are on average 30.1% of their frequencies, and would be 8.1% without four-phonon scattering. Four-phonon collisions make 34% of the scattering of those that carry the heat.", "Half of the heat is carried by phonons below 42 cm⁻¹, and nine tenths below 91, in a spectrum that reaches 3568 and whose widest gap runs from 1673 to 3495. Half is carried by free paths of over 9.8 nm, in modes that hold 0.58% of the heat capacity. Half is carried by phonons that are faster than 2.1 km/s, and half by those that live longer than 3.4 ps. These medians follow whichever modes still carry the heat, so more scattering can raise them.", "By frequency, 46% of the heat is carried below 40 cm⁻¹, and from there, in steps of 20 cm⁻¹, the shares are 30, 11, 6, 1, 0, 0 and 1%, with 5% above 180. By branch, counted from the lowest at each wavevector, the first 6 carry 18, 30, 30, 2, 5 and 2%, and the other 54 together 14%.", "These are the 8 modes with the largest shares of the heat on this mesh of 250 wavevectors, each with its number of equivalent wavevectors, its frequency, speed and lifetime, and their joint share: branch 3 at q = (0, 0, 1/5), ×2, 35 cm⁻¹, 3.9 km/s, 10 ps, 6.1%; branch 3 at q = (0, 1/5, 0), ×2, 32 cm⁻¹, 3.7 km/s, 10 ps, 5.4%; branch 3 at q = (0, 1/5, 1/5), ×4, 47 cm⁻¹, 3.6 km/s, 6.2 ps, 5.2%; branch 3 at q = (1/5, 0, 0), ×2, 34 cm⁻¹, 3.9 km/s, 7.3 ps, 4.2%; branch 2 at q = (1/5, 0, 1/5), ×4, 28 cm⁻¹, 2.2 km/s, 13 ps, 3.9%; branch 2 at q = (0, 0, 1/5), ×2, 20 cm⁻¹, 2.3 km/s, 14 ps, 3.0%; branch 2 at q = (0, 1/5, 0), ×2, 20 cm⁻¹, 2.3 km/s, 14 ps, 2.9%; branch 2 at q = (1/5, 1/5, 1/5), ×8, 33 cm⁻¹, 2.1 km/s, 5.3 ps, 2.9%. The modes nearest Γ also stand for the longer waves that the mesh misses, so their shares, and those of the lowest frequencies, depend on the mesh. The four-phonon rates are sampled at random, so the lifetime and share of a mode that is scattered mostly that way can be far off.", "It would be 30% higher without four-phonon scattering, the same with one isotope of each element, and the same by relaxation times. Tunnelling between modes gives 54% of it, or 0.74 W/(m K), which is left out of the shares of the heat above. Our own correction for the longest sound waves, which phono3py's mesh samples poorly, gives 9% of the conductivity. In grains of 100 nm, whose walls scatter every phonon, it is 1.29 W/(m K), or 93% as much. That includes 0.74 W/(m K) of tunnelling, which was calculated again with the walls' scattering added to the modes' widths. Of the heat in those grains, tunnelling aside, half is carried below 43 cm⁻¹ and nine tenths below 93, and the lowest three branches carry 74%. With tunnelling, the conductivity within such a grain is 1.55 W/(m K) along a, 1.05 along b and 1.25 along c. Tunnelling isn't calculated again for the mean values without four-phonon scattering and with one isotope of each element, but is held at 0.74 W/(m K).", "By the fitted force constants, the lowest optical mode at Γ is 62 cm⁻¹, moving the atoms mostly along c, with 99% of its kinetic energy on Br; and the lowest mode of the waves that double the cell, at q = (0, 0, 1/2), is 47 cm⁻¹, moving the atoms mostly along b, with 86% of its kinetic energy on Br. A mode can be low because its atoms are heavy, so these shares needn't show which atom is held most loosely.", "At 300 K its phonons are strongly damped. Heat then also shifts their frequencies, which is left out, and can change the value by a third or more. The widths and the four-phonon share may be too high, and the conductivity too low, since the crystal has stiff bonds, with phonons up to 3568 cm⁻¹, and where such bonds swing, as in a molecular ion, this method can overstate four-phonon scattering. Hydrogen's zero-point motion is large, and its effect on the force constants is left out. In our test, r²SCAN gave LiH 1.5 times its measured conductivity, and NaH 3 times a pressed pellet's.", "A separate calculation of its harmonic spectrum, by frozen waves, found no imaginary mode at its own wavevectors."]}, "run_times": {"this_property": ["Drawing of randomly displaced supercells: 2 s on 4 vCPUs (Intel Xeon).", "r²SCAN single point, 74 runs: from 4 s (80 atoms, 4 k-points) to 11 s (100 atoms, 9 k-points) on 16 vCPUs (AMD EPYC), summing to 9.3 min.", "r²SCAN DFPT permittivity and Born charges with their ground state (20 atoms, 32 k-points, further k-points of its own for the field's response): 12 s on 16 vCPUs (AMD EPYC).", "phono3py and FourPhonon, phonon Boltzmann transport with three-phonon scattering and randomly sampled four-phonon processes, after a fit of force constants to given forces (20 atoms, 250 three-phonon q-points): 4.1 min on 16 vCPUs (AMD EPYC).", "Together these used 3.6 vCPU-hours."]}}